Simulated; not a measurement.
{"formula": "W3Fe3N", "space_group": "Fd-3m", "property": "magnetocrystalline anisotropy and orbital moments", "method": {"name": "r²SCAN with spin–orbit coupling, by second variation with a local stand-in for r²SCAN's exchange–correlation kernel in the spins' response", "program": "dft", "known_error": "We haven't tested its orbital moments against measurements."}, "notes": ["Orbital moments are means over a site's atoms, within atomic spheres, in second variation, and positive where parallel to the atom's spin.", "The finest k-mesh has 125 points, with 188 empty bands and a smearing of 0.1 eV.", "An element's sites are numbered as they come in the structure.", "The remaining notes are on the crystal's structure and ground state.", "r²SCAN can give a metal moments that are too large, or that the real one lacks, and can choose the wrong order.", "r²SCAN puts the magnetic metals Cr, Fe and Co too low in energy beside many of their compounds, so this crystal's energy above the hull may be too high."], "structure": {"origin_choice": 2, "cell": {"a": 11.128}, "sites": [["W", "48f", 0.4282, 0.125, 0.125], ["Fe", "16c", 0, 0, 0], ["Fe", "32e", 0.2069, 0.2069, 0.2069], ["N", "16d", 0.5, 0.5, 0.5]], "relaxed_in": "r²SCAN", "starting_structure": "a calculated one from the Materials Project"}, "values": {"anisotropy_constant_MJ_per_m3": null, "spin_magnetisation_T": 1.08, "orbital_moments_μB": {"spins along a": {"W": -0.011, "Fe1": 0.095, "Fe2": 0.11, "N": 0.002}}}, "measured": ["Measured: saturation moment per atom 0.326 μB (eta-6 carbide type, polycrystal, 5 K, SQUID magnetometry)."], "ground_state": {"method": "r²SCAN", "program": "dft", "energy_above_hull_meV_per_atom": 92, "magnetic_order": "ferromagnetic"}, "notes_on_the_results": {"notes": ["Spin–orbit coupling is added to the collinear state by second variation. In r²SCAN the spin moments within atomic spheres are W 0.04, Fe1 2.55, Fe2 2.68, N 0.03 μB.", "The crystal and its order are cubic, so to second order in the coupling no direction is favoured. The fourth-order constant that is left isn't calculated. In a metal it is usually some hundredths of a MJ/m³, but can be much more where an atom has a large orbital moment."]}, "run_times": {"this_property": ["r²SCAN single point with force-theorem magnetic anisotropy (28 atoms, 5×5×5 k-mesh, spin-polarised): 49 s on 16 vCPUs (AMD EPYC)."]}}